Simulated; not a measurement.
{"formula": "Ti6NbIn", "space_group": "Pm-3", "property": "relaxed structure and formation energy", "method": {"name": "r²SCAN", "program": "dft", "known_error": "On alloys and other crystals with few anions or none in our tests, it missed measured formation enthalpies by 0.05 eV per atom and volumes by 1.5% on average. Its competing phases and elements may have used any of our builds. Put on one zero, their energies agreed within 0.13 meV per atom in nine of ten, but about one magnetic run in fifty ended in another state."}, "notes": ["A learned potential took the relaxation's first steps, and DFT finished it. No distortion of lower symmetry was looked for, except any that an order of spins or orbitals brings, so the crystal may be unstable against one.", "The hull is built from a list of measured and predicted phases of these elements, in the same method. Most of those were relaxed by a learned potential and then loosely by DFT, which in a few left the potential's cell as it was.", "In our tests the cohesive energies of 22 transition metals missed by 0.4 eV per atom on average, and a compound carries its elements' errors in proportion.", "The states at the Fermi level are averaged over about 0.1 eV.", "The formation energy is relative to ω-Ti (lower in r²SCAN than its usual form), bcc Nb and tetragonal In.", "Our list of phases has no other structure of this formula, so none was compared.", "r²SCAN can give a metal moments that are too large, or that the real one lacks, and can choose the wrong order."], "caution": "Some of these results are doubtful; see the notes after them.", "values": {"formation_energy_eV_per_atom": -0.036, "energy_above_hull_meV_per_atom": 62, "cohesive_energy_eV_per_atom": 4.65, "band_gap_eV": 0.0, "states_at_fermi_level_per_eV_per_atom": 1.09, "unenhanced_sommerfeld_coefficient_mJ_per_K2_per_mol_of_atoms": 2.57, "density_g_per_cm3": 5.73, "volume_Å3_per_atom": 17.91, "magnetic_order": "antiferromagnetic", "kind_of_order_is_decided_in_this_method": true, "net_moment_μB_per_formula_unit": 0.0, "dimensions_of_bonding": 3, "is_polar": false, "nearest_neighbours_Å": {"Ti–Ti": 2.6, "Ti–Nb": 2.92, "Ti–In": 2.93}, "neighbours": {"Ti": "10 Ti (1 at 2.60, 1 at 2.63 and 8 at 3.20 Å), 2 Nb at 2.92 Å and 2 In at 2.93 Å", "Nb": "12 Ti at 2.92 Å [icosahedron]", "In": "12 Ti at 2.93 Å [icosahedron]"}, "lowest_mixture_of_other_formulas": [{"formula": "Ti2NbIn", "space_group": "Cmcm", "share_of_atoms": 0.5, "formation_energy_eV_per_atom": -0.197, "structure_is_by_analogy": true}, {"formula": "Ti", "share_of_atoms": 0.5}], "energy_above_that_mixture_meV_per_atom": 62}, "structure": {"cell": {"a": 5.233}, "sites": [["Ti", "6f", 0.2486, 0, 0.5], ["Nb", "1a", 0, 0, 0], ["In", "1b", 0.5, 0.5, 0.5]], "relaxed_in": "r²SCAN", "before_relaxation": {"source": "a calculated one from the Alexandria database", "space_group": "Pm-3", "cell": {"a": 5.22}, "sites": [["Ti", "6f", 0.2455, 0, 0.5], ["Nb", "1a", 0, 0, 0], ["In", "1b", 0.5, 0.5, 0.5]]}}, "notes_on_the_results": {"notes": ["In its magnetic order, a distortion strains the crystal by up to 0.4% and shifts atoms by up to 0.02 Å, which is averaged out in the structure that is given."]}, "run_times": {"relaxation_and_ground_state": ["The learned potential PET-MAD, first guess at the structure, which DFT may not use (8 atoms): 14 s on 4 vCPUs (Intel Xeon).", "r²SCAN single point, 9 runs (8 atoms): from 6 s (54 k-points, spin-polarised) to 39 s (250 k-points, spin-polarised, light settings) on 4 vCPUs, summing to 2.6 min.", "r²SCAN single point, 6 runs (16 atoms, spin-polarised): from 9 s (5×5×5 k-mesh, light settings) to 45 s (128 k-points, light settings) on 16 vCPUs (AMD EPYC), summing to 1.9 min.", "r²SCAN relaxation, 2 runs (spin-polarised, 5 steps): 10 s (8 atoms, 250 k-points) and 59 s (16 atoms, 5×5×5 k-mesh) on 16 vCPUs.", "r²SCAN single point, 2 runs (16 atoms, spin-polarised, light settings): 24 s (5×5×5 k-mesh) and 37 s (128 k-points) on 16 vCPUs (AMD EPYC).", "r²SCAN single point (8 atoms, 250 k-points, spin-polarised, light settings): 74 s on 4 vCPUs (AMD EPYC).", "r²SCAN single point with band energies (16 atoms, 7×7×7 k-mesh, bands at 145 k-points, spin-polarised): 43 s on 16 vCPUs (AMD EPYC).", "Together these used 93 vCPU-minutes."]}}